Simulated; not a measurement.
{"formula": "LiFeW2O8", "space_group": "C2/c", "property": "relaxed structure and formation energy", "method": {"name": "r²SCAN+U (U = 2.5 eV on Fe and 3 eV on W)", "program": "dft", "known_error": "On oxides and halides with a U in our tests, it missed measured formation enthalpies by 0.03 eV per atom and volumes by 1% on average. Its competing phases and elements may have used any of our builds. Put on one zero, their energies agreed within 0.13 meV per atom in nine of ten, but about one magnetic run in fifty ended in another state."}, "notes": ["A learned potential took the relaxation's first steps, and DFT finished it. No distortion of lower symmetry was looked for, except any that an order of spins or orbitals brings, so the crystal may be unstable against one.", "The values with spin–orbit coupling rest on a further run, with no atom moved and the spins started along c. All the others leave it out.", "The hull is built from a list of measured and predicted phases of these elements, in the same method. Most of those were relaxed by a learned potential and then loosely by DFT, which in a few left the potential's cell as it was.", "The energies of the metals with a U, and of O₂, F₂ and Cl₂, each have a shift that is fitted to measured formation enthalpies.", "A label such as O1 counts that element's sites, in the structure's order.", "The formation energy is relative to bcc Li, Fe's fitted energy, W's fitted energy and O₂'s fitted energy.", "Our list of phases has no other structure of this formula, so none was compared.", "Its gap is called direct or indirect in the zone of the magnetic cell, which is twice as large as the crystal's primitive cell and folds its bands.", "The formation energy isn't corrected for spin–orbit coupling.", "In our tests on oxides, the gap in r²SCAN with a U missed measured ones by 0.5 eV on average, and was about as often too wide as too narrow.", "r²SCAN+U can choose the wrong magnetic order, or give one to a crystal that really has none."], "structure": {"cell": {"a": 9.303, "b": 11.442, "c": 4.901, "beta": 90.59}, "sites": [["Li", "4e", 0, 0.1585, 0.25], ["Fe", "4e", 0, 0.6666, 0.25], ["W", "8f", 0.2469, 0.0915, 0.745], ["O", "8f", 0.1203, 0.3184, 0.088], ["O", "8f", 0.122, 0.1937, 0.6051], ["O", "8f", 0.137, 0.4408, 0.574], ["O", "8f", 0.1456, 0.0485, 0.0558]], "relaxed_in": "r²SCAN+U (U = 2.5 eV on Fe and 3 eV on W)", "before_relaxation": {"source": "a measured one from the Crystallography Open Database", "space_group": "C2/c", "cell": {"a": 9.288, "b": 11.418, "c": 4.902, "beta": 90.6}, "sites": [["Li", "4e", 0, 0.1572, 0.25], ["Fe", "4e", 0, 0.6652, 0.25], ["W", "8f", 0.2474, 0.0914, 0.7461], ["O", "8f", 0.1195, 0.3178, 0.089], ["O", "8f", 0.1226, 0.1942, 0.608], ["O", "8f", 0.1367, 0.4409, 0.5758], ["O", "8f", 0.1449, 0.0483, 0.0542]]}}, "values": {"formation_energy_eV_per_atom": -2.167, "energy_above_hull_meV_per_atom": 0, "band_gap_eV": 2.77, "gap_is_direct": true, "least_direct_gap_eV": 2.77, "density_g_per_cm3": 7.11, "volume_Å3_per_atom": 10.87, "magnetic_order": "antiferromagnetic", "kind_of_order_is_decided_in_this_method": true, "net_moment_μB_per_formula_unit": 0.0, "band_gap_with_spin_orbit_eV": 2.76, "dimensions_of_bonding": 3, "is_polar": false, "nearest_neighbours_Å": {"W–O": 1.78, "Fe–O": 1.97, "Li–O": 2.09}, "neighbours": {"Li": "6 O (2 at 2.09, 2 at 2.11 and 2 at 2.29 Å) [LiO₆ octahedron, angles 74 to 106°]", "Fe": "6 O (2 at 1.97, 2 at 2.00 and 2 at 2.09 Å) [FeO₆ octahedron, angles 80 to 103°]", "W": "6 O at 1.78 to 2.21 Å [WO₆ octahedron, uneven bonds, angles 74 to 104°]", "O1 and O2": "1 W at 1.78 to 1.80 Å, 1 Fe at 2.00 to 2.09 Å and 1 Li at 2.11 to 2.29 Å", "O3": "2 W at 1.94 and 2.21 Å and 1 Fe at 1.97 Å", "O4": "2 W at 1.87 and 2.07 Å and 1 Li at 2.09 Å"}, "shortest_distances_of_other_pairs_Å": {"Li–Fe": 3.16, "W–W": 3.22, "Li–W": 3.41, "Fe–W": 3.5}, "lowest_mixture_of_other_formulas": [{"formula": "Li2W2O7", "space_group": "P-1", "share_of_atoms": 0.458, "formation_energy_eV_per_atom": -2.312, "structure_is_from": "the Materials Project"}, {"formula": "WO3", "space_group": "Pbcn", "share_of_atoms": 0.333, "formation_energy_eV_per_atom": -2.2, "structure_is_from": "the Materials Project"}, {"formula": "Fe2O3", "space_group": "R-3c", "share_of_atoms": 0.208, "formation_energy_eV_per_atom": -1.703, "structure_is_from": "the Materials Project"}], "energy_above_that_mixture_meV_per_atom": -20}, "measured": ["Measured at an unlisted temperature: a = 9.288 Å, b = 11.418 Å, c = 4.902 Å and β = 90.60° (Albino et al., Acta Crystallographica C, 2012; COD 2018370). The relaxed volume is 0.3% larger. In the measured cell, the relaxed fractional coordinates put every atom within 0.02 Å of its measured place.", "The measured magnetic order is antiferromagnetic, in a cycloidal pattern, at 5 K, by neutron diffraction, on a powder (Liu et al., arXiv:1705.00476, 2017).", "The measured ordered moment of its Fe atoms is 4.2 ± 0.1 μB, the amplitude of a nearly circular cycloid, at 5 K, by neutron diffraction, on a powder (Liu et al., arXiv:1705.00476, 2017).", "The measured Weiss temperature is −69.5 K, from the magnetic susceptibility, on a polycrystal (Liu et al., arXiv:1705.00476, 2017).", "A real order can be non-collinear, or repeat over a longer distance than any of the few arrangements that are calculated.", "An ordered moment that is measured by neutrons includes the orbital part, and in an antiferromagnet is lowered by zero-point fluctuations of the spins, while a calculated one is the spin within a sphere.", "Measured: density 7.14 g/cm³ (directly measured density).", "Measured: density 7.15 g/cm³ (X-ray density).", "Measured: volume 10.83 Å³/atom (293 K, diffraction).", "Measured: volume 10.78 Å³/atom (diffraction)."], "notes_on_the_results": {"notes": ["Through its 6 O, Li shares edges with 2 Fe, and corners with 8 W. Through its 6 O, Fe shares edges with 2 Li, and corners with 8 W. Through its 6 O, W shares edges with 2 W, and corners with 4 Li and 4 Fe.", "Occupations of the d shells' natural orbitals, out of 1 for each spin, with U = 2.5 eV on Fe and 3 eV on W: Fe, majority 1.00 × 2, 0.99 × 3 and minority 0.24, 0.23, 0.10, 0.08 × 2; W, majority 0.39 × 2, 0.35, 0.34, 0.33 and minority 0.39 × 2, 0.35, 0.34, 0.32."]}, "run_times": {"relaxation_and_ground_state": ["The learned potential PET-OMat, first guess at the structure, which DFT may not use (24 atoms): 11 s on 4 vCPUs (Intel Xeon).", "r²SCAN+U single point, 3 runs (24 atoms): from 12 s (45 k-points, light settings) to 30 s (36 k-points, spin-polarised) on 4 vCPUs (AMD EPYC), summing to 60 s.", "r²SCAN+U single point, 18 runs (spin-polarised): from 8 s (24 atoms, 45 k-points, light settings) to 76 s (48 atoms, 90 k-points) on 16 vCPUs (AMD EPYC), summing to 6.4 min.", "r²SCAN+U relaxation (24 atoms, 36 k-points, spin-polarised, 9 steps): 21 s on 16 vCPUs (AMD EPYC).", "r²SCAN+U single point with band energies, 4 runs (48 atoms, spin-polarised): from 30 s (12 k-points, bands at 15 k-points) to 1.8 min (90 k-points, bands at 94 k-points) on 16 vCPUs (AMD EPYC), summing to 5.5 min.", "r²SCAN+U+SOC single point with band energies (48 atoms, 12 k-points, bands at 15 k-points): 8.2 min on 16 vCPUs (AMD EPYC).", "Together these used 5.5 vCPU-hours."]}}